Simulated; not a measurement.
{"formula": "Cd4Te3Se", "space_group": "P-43m", "property": "shifts of the vibrations at Γ with pressure", "method": {"name": "harmonic modes at Γ, from force constants by displacements in r²SCAN+rVV10, in cells with 2% less and more volume, with the shape and atoms relaxed", "program": "The DFT code, with our own scripts for the modes and their slopes", "known_error": "In our tests on 14 insulators without moments, half of 62 measured slopes, all under 10 cm⁻¹ per GPa, were met within 0.4, and nine in ten within 1.1."}, "notes": ["A Grüneisen parameter is −d ln ν/d ln V, and a slope is that times the frequency over the bulk modulus, both at zero pressure and 0 K.", "Under 50 cm⁻¹ neither a Grüneisen parameter nor a slope counts as a value, since a small error in the forces can change them much.", "In our tests, two codes' Grüneisen parameters differed by up to 0.15 for lines above 170 cm⁻¹, and mostly by up to 0.4 for those from 90 to 150, and none under 90 was compared. For a line near 90 cm⁻¹ that pressure softens fast, they were −5.9 and −4.4.", "Polar modes are taken at their transverse frequencies.", "The values leave out spin–orbit coupling.", "The remaining notes are on the crystal's structure and ground state.", "Without spin–orbit coupling, a narrow gap in r²SCAN+rVV10 of a compound of Sb, Te, Hg or Tl can be too wide as well as too narrow.", "With spin–orbit coupling a gap in r²SCAN+rVV10 is usually too narrow, so it needn't be nearer the real one than the gap without."], "structure": {"cell": {"a": 6.414}, "sites": [["Cd", "4e", 0.2409, 0.2409, 0.2409], ["Te", "3c", 0, 0.5, 0.5], ["Se", "1a", 0, 0, 0]], "relaxed_in": "r²SCAN+rVV10", "starting_structure": "an ordered model of a disordered alloy, made by putting other elements into a structure from the Materials Project or the Crystallography Open Database and relaxing it with the learned potential PET-OMat"}, "values": {"highest_mode_slope_cm-1_per_GPa": 7.6, "highest_mode_gruneisen_parameter": 2.1, "least_gruneisen_parameter_of_modes_from_50_cm-1": 1.1, "modes": [{"frequency_cm-1": 34, "symmetry": "T2", "allowed_in": "Raman and infrared", "gruneisen_parameter": null, "slope_cm-1_per_GPa": null, "kinetic_energy_and_motion": "Cd 66%, Te 22%"}, {"frequency_cm-1": 34, "symmetry": "T1", "allowed_in": "neither Raman nor infrared", "gruneisen_parameter": null, "slope_cm-1_per_GPa": null, "kinetic_energy_and_motion": "Cd 61%, Te 39%"}, {"frequency_cm-1": 132, "symmetry": "E", "allowed_in": "Raman", "gruneisen_parameter": 1.1, "slope_cm-1_per_GPa": 3.2, "kinetic_energy_and_motion": "Cd 100%; stretches Cd–Te"}, {"frequency_cm-1": 132, "symmetry": "A1", "allowed_in": "Raman", "gruneisen_parameter": 1.3, "slope_cm-1_per_GPa": 3.9, "kinetic_energy_and_motion": "Cd 100%"}, {"frequency_cm-1": 138, "symmetry": "T2", "allowed_in": "Raman and infrared", "gruneisen_parameter": 1.5, "slope_cm-1_per_GPa": 4.5, "kinetic_energy_and_motion": "Te 84%; stretches Cd–Te"}, {"frequency_cm-1": 144, "symmetry": "T2", "allowed_in": "Raman and infrared", "gruneisen_parameter": 1.7, "slope_cm-1_per_GPa": 5.4, "kinetic_energy_and_motion": "Cd 48%, Te 48%; stretches Cd–Te"}, {"frequency_cm-1": 151, "symmetry": "T1", "allowed_in": "neither Raman nor infrared", "gruneisen_parameter": 2.0, "slope_cm-1_per_GPa": 6.8, "kinetic_energy_and_motion": "Te 61%, Cd 39%; stretches Cd–Te"}, {"frequency_cm-1": 168, "symmetry": "T2", "allowed_in": "Raman and infrared", "gruneisen_parameter": 2.1, "slope_cm-1_per_GPa": 7.6, "kinetic_energy_and_motion": "Se 70%, Cd 26%; stretches Cd–Se"}], "bulk_modulus_GPa": 45}, "ground_state": {"method": "r²SCAN+rVV10", "program": "dft", "energy_above_hull_meV_per_atom": 11, "magnetic_order": "none"}, "notes_on_the_results": {"notes": ["A separate calculation of its harmonic spectrum, by frozen waves, found no imaginary mode at its own wavevectors."]}, "run_times": {"this_property": ["r²SCAN+rVV10 relaxation in a fixed cell, 3 runs (8 atoms, 128 k-points): from 17 s (1 step) to 24 s (2 steps) on 4 vCPUs (AMD EPYC), summing to 63 s.", "r²SCAN+rVV10 finite-difference Γ-point phonons with their ground state, 4 runs (8 atoms): from 41 s (5×5×5 k-mesh) to 86 s (500 k-points) on 16 vCPUs (AMD EPYC), summing to 4.7 min.", "Together these used 79 vCPU-minutes."]}}